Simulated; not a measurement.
{"property": "capture of carriers at a defect's level", "host": "monoclinic HfO₂", "formula": "HfO2", "space_group": "P2_1/c", "defect": "Mg on a site of Hf next to a vacancy of O", "symbol": "Mg_Hf–v_O", "level": "(+2/+1)", "lies_on": "site 2 of O's 2 kinds (3 Hf at a mean 2.08 Å in the crystal)", "series": ["Capture at the levels of Mg_Hf–v_O in monoclinic HfO₂", "Capture at the (+2/+1) level of Mg_Hf in monoclinic HfO₂, alone and with a neighbouring defect", "Capture at the (+2/+1) level of v_O in monoclinic HfO₂, alone and with a neighbouring defect"], "method": "Every value is calculated by DFT, and not measured, in our plane-wave PAW DFT code. Each is under its method's name: the screened hybrid HSE06; DD-r²SCAN, which is r²SCAN with a share of 1/ε∞ = 0.22 of unscreened exact exchange; the middle-range hybrid HISS; or plain r²SCAN, whose gap is too narrow. The cell has 144 sites, on r²SCAN's lattice, with one mean-value k-point and smooth cutoffs centred on 510 eV (HSE06 and HISS) and 540 eV (DD-r²SCAN and r²SCAN). Each charge's start came from a search of many sites, shapes and spins in r²SCAN and HSE06, on an earlier build. HSE06 relaxed those starts. To find two states that a downhill path joins, one charge's structure is then given the other charge and relaxed. Each method relaxed both states at those spins, and followed each along the line through the minima, with closed shells kept unpolarised. Lower electronic states were searched for at both minima's structures, and not at the other points. The points take a looser SCF tolerance than the default, which moved a test's energy by under 0.2 meV. Where the carrier leaves its orbital on the defect, the difference of the two curves is extended as a straight line. Levels have Kumagai and Oba's correction (Phys. Rev. B 89, 195205), and count from that method's own band edges. The ions beyond the cell are added, as a second vibration that a point charge displaces, to the relaxation energies, Huang–Rhys factors, light, barriers and cross-sections. Cross-sections follow Alkauskas, Yan and Van de Walle (Phys. Rev. B 90, 075202), on each method's anharmonic curves. All take HSE06's electron–phonon coupling with the bands within 26 meV of the edge, uncorrected for the cell's charge, and a point charge's Sommerfeld factor at HSE06's harmonic mean mass. That analysis is by our own code. There is no spin–orbit coupling, dispersion term, vibrational entropy or narrowing of the gap by vibrations.", "lab_check": {"result": "This kind missed most of the marks that were set before it was compared with measurements. Only its levels passed. The figures are HSE06's, mostly for Si, Ge and GaN, and no gate oxide or silicon nitride was checked.", "levels": "Passed in HSE06 and DD-r²SCAN, and missed in the other two. 55 of 57 were found, and missed by 0.13 eV on average (10% of the gap), and by up to 0.67. DD-r²SCAN's missed by 0.13, HISS's by 0.18 and r²SCAN's by 0.28. Differences within a host missed by 0.14 eV, which is 90% of their mean size, though those over 0.2 eV had the right sign in 93% of pairs. The only three in oxides (Ga₂O₃ and ZnO) were all about 0.4 eV too shallow (34 to 71% of their depth). HSE06's gaps of GaN and AlN are 8% too narrow, and the other hybrids' 5 to 16% too wide. Oxides' gaps may be further off.", "relaxation_energies": "Missed. 20 were too large by 0.17 eV on average (53% of the measured mean), as an offset and not a factor, and the other hybrids' were larger still. In GaN about 0.07 eV of that comes from how the measured ones are defined. Changes within a host were good to 28%, and those over 0.1 eV had the right sign in 96% of pairs. Ten phonon energies were 37% too low, largely as they leave out the ions beyond the cell.", "light": "Missed. All 16 energies were too low, by 0.45 eV on average (17%; DD-r²SCAN's missed by 12% and HISS's by 11%) and by up to 1.3 in ZnO, though changes over 0.2 eV within a host all had the right sign. Ten widths in GaN were within 11% on average, but their order was unreliable.", "cross_sections": "Missed badly. 30 of 44 got a value. The 16 that release under three times their relaxation energy were off by a median factor of 10, and by up to 10⁵. The other 14 were off by a median factor of about 6,000, and by up to 10¹⁰ or more, nearly all too low, as were all 7 at attractive centres.", "barriers": "Missed. The cross-sections' own had a value for only 11, which missed by 0.02 eV on average, or as much as their size. Of the 16 classical barriers on the curves, 8 were under 0.1 eV, and the rest were 0.12 to 2.3 eV. So a high barrier or a small cross-section here doesn't show that the real capture is slow."}, "known_error": "A random sample, of 69 levels of 25 defects, was repeated in HSE06 in a cell about twice as large, at one k-point. In gaps over 2 eV the levels moved by 0.3% of the gap on average, the relaxation energies by 1.5% of their mean and the barriers by 5% of theirs. In narrower gaps those were 1.3%, 7% and 27%, the last mostly in a few cases. Cross-sections typically moved under twofold, but at worst by over 10⁵ (in Ge). By the later, fuller set of those repeats, about one in nine distances between the minima, and one in seven Huang–Rhys factors, moved by 10% or more. Searching 26 crossings in all coordinates changed their barriers by about 20% of their mean, and lowered 5 by over 0.1 eV. In a small cell, VASP's HSE06 repeated 172 sums of the two relaxation energies to 0.3% of their mean in the wider gaps, and to 0.5% in the narrower. In one more it ended in another electronic state, and was 55% higher. A barrier that rests on an extended curve is rough. Searching 61 defects again, with three times the random moves, found a lower state at 7 of their 183 stable charges (4%).", "definitions": "Q is the mass-weighted distance along the straight line from the higher charge's minimum (x = 0) to the lower's (x = 1). A charge's relaxation energy is its energy at the other's structure above its own minimum. Its phonon energy is from the cell's curvature along Q about that minimum, and its Huang–Rhys factor counts the phonons in its relaxation. A barrier on the curves is the least classical energy at which the two states meet, with the carrier at its band's edge. Tunnelling or a crossing off the line can make a real activation energy far lower, and a repulsive centre's field adds to it. Marcus's is (released − λ)²/4λ, for the mean relaxation energy λ, where the two are within twofold. A capture is inverted if it releases more than the final charge's relaxation energy. Light's energies are vertical ones, between the level and that band's edge. They're given where they lie in the gap and both charges keep the carrier on the defect, and don't show that it glows. A width is at half height, for a Gaussian. It takes one vibration along the line for all those in the cell, and so is narrower than they would give wherever soft and stiff ones both take part. A cross-section is for direct capture by many phonons alone, into one final structure, and is the coefficient over √(3kT/m), with the density-of-states mass. It leaves out capture through excited or hydrogen-like states, other vibrations, Auger capture and light, so a real one can be far larger. The carrier is taken to be in its band, though many oxides trap holes by themselves. A host's atom between the sites, with an empty site beside it, has sometimes just swung aside by about 1 Å, with its bonds whole. A small v is a vacancy.", "notes_with_values_in_HSE06_unless_they_name_another_method": ["In this host HSE06 traps a hole with no defect, about 0.11 eV from its band's edge. So a defect binds one only by as much as its level is deeper than that.", "Some of these results are doubtful; see the notes after them."], "band_gap_eV": {"HSE06": 5.72, "DD-r²SCAN": 6.58, "HISS": 6.58, "r²SCAN": 4.59}, "level_above_valence_band_eV": {"HSE06": 1.23, "DD-r²SCAN": 1.41, "HISS": 1.7, "r²SCAN": 0.18}, "distance_between_the_minima_u½Å": {"HSE06": 5.09, "DD-r²SCAN": 5.13, "HISS": 5.22, "r²SCAN": 4.84}, "longest_move_of_an_atom_Å": {"HSE06": 0.75, "DD-r²SCAN": 0.75, "HISS": 0.77, "r²SCAN": 0.7}, "part_of_each_relaxation_energy_from_ions_beyond_the_cell_eV": 0.28, "states": [{"charge": 2, "net_spin_μB": 0, "structure_in_HSE06": "One Mg lies 0.42 Å from a 7-fold site of Hf, with 6 O at 2.00 to 2.18 Å. A 3-fold site of O is empty, 2.39 Å from the Mg. Of the host's other atoms, these have drawn together: O–O from 2.79 to 1.47 Å. Of the host's other atoms, these have drawn apart: Hf–O from 2.14 to 3.02 Å.", "relaxation_is_a_rough_one_from_an_extended_curve_in": "DD-r²SCAN, HISS and r²SCAN", "relaxation_energy_eV": {"HSE06": 2.54, "DD-r²SCAN": 2.78, "HISS": 3.56, "r²SCAN": 2.45}, "phonon_energy_meV": {"HSE06": 75, "DD-r²SCAN": 75, "HISS": 83, "r²SCAN": 67}, "Huang_Rhys_factor": {"HSE06": 34.0, "DD-r²SCAN": 37.0, "HISS": 43.0, "r²SCAN": 36.0}}, {"charge": 1, "net_spin_μB": 1, "structure_in_HSE06": "One Mg lies 0.30 Å from a 7-fold site of Hf, with 6 O at 2.06 to 2.17 Å. A 3-fold site of O is empty, 2.30 Å from the Mg.", "relaxation_energy_eV": {"HSE06": 3.98, "DD-r²SCAN": 4.26, "HISS": 4.42, "r²SCAN": 3.79}, "phonon_energy_meV": {"HSE06": 29, "DD-r²SCAN": 31, "HISS": 33, "r²SCAN": 28}, "Huang_Rhys_factor": {"HSE06": 130.0, "DD-r²SCAN": 130.0, "HISS": 130.0, "r²SCAN": 130.0}}], "electron_capture": {"reaction": "Mg_Hf–v_O(+2) + e⁻ → Mg_Hf–v_O(+1)", "centre": "attractive", "energy_released_eV": {"HSE06": 4.49, "DD-r²SCAN": 5.17, "HISS": 4.87, "r²SCAN": 4.41}, "barrier_rests_on_an_extended_curve_in": "HSE06, DD-r²SCAN, HISS and r²SCAN", "barrier_on_the_curves_eV": {"HSE06": 0.01, "DD-r²SCAN": "0.1 to 0.2, by where the extension begins", "HISS": 0.0, "r²SCAN": 0.06}, "Marcus's_barrier_eV": {"HSE06": 0.12, "DD-r²SCAN": 0.19, "HISS": 0.05, "r²SCAN": 0.13}, "emitted_light_eV": {"HSE06": 0.51, "DD-r²SCAN": 0.91, "HISS": 0.45, "r²SCAN": 0.61}, "no_cross_section": "No usable electron–phonon coupling was obtained."}, "hole_capture": {"reaction": "Mg_Hf–v_O(+1) + h⁺ → Mg_Hf–v_O(+2)", "centre": "repulsive", "energy_released_eV": {"HSE06": 1.23, "DD-r²SCAN": 1.41, "HISS": 1.7, "r²SCAN": 0.18}, "Marcus's_barrier_eV": {"HSE06": 0.32, "DD-r²SCAN": 0.32, "HISS": 0.33, "r²SCAN": 0.69}, "absorbed_light_that_frees_the_carrier_eV": {"HSE06": 5.21, "DD-r²SCAN": 5.67, "HISS": 6.13, "r²SCAN": 3.97}, "doubts_on_the_cross_section": "The coupling was taken at a minimum beyond the stretch over which the curves follow one orbital, so it may be another orbital's.", "direct_multiphonon_cross_section_at_300_K_cm²": {"HSE06": "under 1e-24", "DD-r²SCAN": "under 1e-24", "HISS": "under 1e-24", "r²SCAN": "under 1e-24"}, "in_HSE06": {"coupling_eV_per_u½Å": 0.032, "coupling_taken_at": "Mg_Hf–v_O(+2)", "Sommerfeld_factor_at_300_K": 0.0014}}, "agreement_between_methods": {"the_level_lies": {"in the gap's lower half": "HSE06, DD-r²SCAN, HISS and r²SCAN"}, "the_lower_barrier_on_the_curves_is": {"the electron's": "HSE06, HISS and r²SCAN"}, "the_electron's_capture_is": {"inverted": "HSE06, DD-r²SCAN, HISS and r²SCAN"}, "the_hole's_capture_is": {"not inverted": "HSE06, DD-r²SCAN, HISS and r²SCAN"}, "range_of_λ_among_the_hybrids_as_percent_of_its_mean": 20}, "atoms_in_HSE06": {"orbital_that_takes_the_carrier": "By Löwdin's projections at x = 0.43 and one k-point, which can make like atoms differ, it has 47% on O2 (mostly p) and 34% on O6 (mostly p), and 2% on the half of the atoms that is furthest from the defect.", "bonds_and_near_distances_that_change_most_Å_from_+2_to_+1": ["O6–O2 1.473 → 2.549", "Hf4–O2 3.018 → 2.282", "Hf3–O6 2.382 → 2.101", "Hf2–Mg1 3.803 → 3.579", "O13–Hf3 2.139 → 2.293", "Hf2–O6 2.150 → 1.999", "O2–Mg1 2.036 → 2.174", "Hf1–Mg1 4.394 → 4.325", "Hf2–Hf1 3.748 → 3.776"], "shortest_distances_between_a_vacancy's_neighbours_Å": ["Hf–Mg 3.80 → 3.58 (3.31 in the perfect crystal)", "Hf–Hf 3.75 → 3.78 (3.41 in the perfect crystal)", "Hf–Mg 4.39 → 4.33 (3.91 in the perfect crystal)"], "columns": "atom | place at x = 0, in Å from the defect's middle | move to x = 1, in Å | moments at x = 0 and 1, in μB | Bader charges likewise", "nearest_atoms": ["Mg1 | -1.07 0.51 -0.17 | 0.11 0.04 0.06 | 0.00 0.01 | 1.76 1.76", "O1 | -1.37 -0.93 -1.53 | 0.02 0.02 0.02 | 0.00 0.00 | -1.45 -1.44", "O2 | 0.60 1.68 -0.14 | 0.07 0.10 -0.74 | 0.00 0.77 | -0.77 -0.89", "O3 | -2.26 1.73 0.95 | -0.05 -0.02 -0.03 | 0.00 0.00 | -1.45 -1.45", "O4 | -1.74 1.67 -1.76 | -0.07 0.00 0.00 | 0.00 0.00 | -1.44 -1.43", "O5 | -1.77 -0.99 1.11 | -0.01 -0.02 0.00 | 0.00 0.00 | -1.44 -1.43", "O6 | 0.34 1.36 1.27 | -0.19 -0.14 0.27 | 0.00 0.08 | -0.82 -1.37", "O7 | 3.05 -0.96 0.97 | -0.07 0.04 -0.02 | 0.00 0.00 | -1.42 -1.43", "Hf1 | 2.35 -2.20 -0.65 | -0.01 0.01 0.01 | 0.00 0.00 | 2.74 2.74", "Hf2 | 1.90 0.20 2.19 | -0.12 0.06 -0.01 | 0.00 0.00 | 2.75 2.74", "O8 | 1.43 -1.24 -2.25 | 0.01 0.00 -0.01 | 0.00 0.00 | -1.37 -1.37", "O9 | 0.59 -1.23 2.71 | 0.03 -0.09 0.02 | 0.00 0.00 | -1.37 -1.38", "O10 | 0.51 -3.01 -0.73 | -0.01 0.01 0.01 | 0.00 0.00 | -1.37 -1.37", "Hf3 | -1.15 2.77 2.48 | 0.07 -0.10 -0.03 | 0.00 0.00 | 2.78 2.78", "Hf4 | -0.32 2.76 -2.81 | 0.04 -0.03 0.07 | 0.00 0.01 | 2.75 2.77", "O11 | 0.93 1.24 -3.38 | 0.04 0.01 -0.02 | 0.00 0.07 | -1.36 -1.32", "Hf5 | 2.29 3.16 -0.44 | 0.01 0.03 -0.09 | 0.00 0.01 | 2.77 2.76", "O12 | -0.23 1.86 4.15 | -0.05 0.10 0.15 | 0.00 0.00 | -1.37 -1.37", "O13 | -2.15 4.23 3.69 | -0.02 0.02 0.02 | 0.00 0.00 | -1.40 -1.41"]}, "curves_in_HSE06": {"columns": "x | Q in u½Å | the cell's energy in eV above its own minimum, of Mg_Hf–v_O(+2) | of Mg_Hf–v_O(+1). Brackets mark a point that the curve leaves out, as one charge's electrons are changing their state there or before it, and a dash one that wasn't obtained.", "points": ["-0.30 | -1.55 | 2.666 | –", "-0.24 | -1.23 | 1.452 | –", "-0.17 | -0.88 | 0.632 | –", "-0.12 | -0.60 | 0.265 | (4.324)", "0.00 | 0.00 | 0.000 | (3.699)", "0.14 | 0.73 | 0.235 | 2.473", "0.29 | 1.45 | 0.729 | 1.444", "0.43 | 2.18 | 1.274 | 0.785", "0.57 | 2.91 | 1.737 | 0.393", "0.71 | 3.64 | 2.039 | 0.169", "0.86 | 4.36 | (2.189) | 0.046", "1.00 | 5.09 | (2.255) | 0.000", "1.26 | 6.41 | (2.453) | 0.216", "1.42 | 7.22 | (2.805) | 0.631", "1.60 | 8.13 | (3.555) | 1.439", "1.77 | 9.00 | (4.744) | 2.655"]}, "host_crystal": {"primitive_cell_Å": ["5.1136 0.0000 -0.0068", "0.0000 5.1816 0.0000", "-0.8647 0.0000 5.2237"], "supercell_matrix": [[-1, 2, -1], [1, 2, 1], [2, -1, -1]], "nearest_image_Å": 12.4, "means_over_directions_in_r²SCAN": {"optical_permittivity": 4.55, "static_permittivity": 17.6, "mean_longitudinal_optical_phonon_meV": 83}, "masses_of_one_band_and_valley_in_HSE06": {"electron": {"density_of_states": 1.6, "harmonic_mean": 1.3}, "hole": {"density_of_states": 3.1, "harmonic_mean": 2.7}}}, "notes_on_the_results": {"notes_with_values_in_HSE06_unless_they_name_another_method": ["At the other charge's structure Mg_Hf–v_O(+2) has a lower electronic state than the one whose values are given: by 0.81 eV in HSE06 (net spin 0 μB).", "Mg_Hf–v_O(+1) is never the lowest charge (a negative U), by at least 0.25 eV: +2 and 0 are equal at 0.98 eV from the valence band's edge.", "In HSE06 the relaxation energy of Mg_Hf–v_O(+2) is from a calculated point that the curves leave out, where the carrier has partly spread. The extended curve passes above it, at 2.92 eV, since the spreading lowers that point and the extension can overshoot.", "In HSE06, DD-r²SCAN and HISS the carrier changes its orbital on the defect between the minima. The curves keep to one orbital, so barriers beyond that change are less sure.", "In HSE06, DD-r²SCAN, HISS and r²SCAN an atom moves by over 0.6 Å, so one straight vibration describes the change only roughly."]}, "run_times": ["HSE06 relaxation and search for lower electronic states in our DFT code, 3 runs (143 atoms): 30 to 52 s each on one H100.", "HSE06 in our DFT code: both charges' relaxations, the points of both curves, and the searches for lower electronic states (143 atoms): 283 s on one H100.", "HSE06 relaxation of the perfect supercell, and band edges in the primitive cell, in our DFT code (144 atoms): 19 s on one H200.", "HSE06 electron–phonon couplings with the band edges in our DFT code (143 atoms): 68 s on one H100.", "DD-r²SCAN in our DFT code: both charges' relaxations, the points of both curves, and the searches for lower electronic states (143 atoms): 480 s on one H100.", "DD-r²SCAN relaxation of the perfect supercell, and band edges in the primitive cell, in our DFT code (144 atoms): 17 s on one H200.", "HISS in our DFT code: both charges' relaxations, the points of both curves, and the searches for lower electronic states (143 atoms): 374 s on one H100.", "HISS relaxation of the perfect supercell, and band edges in the primitive cell, in our DFT code (144 atoms): 49 s on one H200.", "r²SCAN in our DFT code: both charges' relaxations, the points of both curves, and the searches for lower electronic states (143 atoms): 1,436 s on 32 vCPUs (AMD EPYC 9755).", "r²SCAN relaxation of the perfect supercell, and band edges in the primitive cell, in our DFT code (144 atoms): 20 s on 32 vCPUs (AMD EPYC)."]}